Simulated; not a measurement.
{"formula": "Y2Pt2Ge", "space_group": "C2/c", "property": "optical response and colour of a metal", "method": {"name": "r²SCAN", "program": "dft", "known_error": "In our tests on 21 metals, its reflectance near 633 nm missed the measured one by 4 percentage points in the median, but by 19 to 28 in copper, TiN and AuAl₂, and in an earlier test by 38 in VN."}, "notes": ["The spectrum is that of independent particles, without local fields or spin–orbit coupling. The free electrons' damping isn't calculated, but taken as 0.1 eV. The transitions between bands are smeared by 0.1 eV, and their lifetimes, which would smooth peaks and dips, are left out.", "A reflectance is a flat surface's at normal incidence, and the colour is that of its mirror reflection in daylight. They and ε are means over polarisations. The film is free-standing and has that mean ε, and the sunlight is AM1.5G. The sphere is far smaller than the wavelength, and a value for a range is a mean over photon energy. The dip is the lowest clear local minimum from 390 to 750 nm, and its place is only rough.", "The lowest plasmon is taken as the first energy at which ε₁ rises through zero with an ε₂ under 2, or under 5 if that zero is sharp. The strongest peak of energy loss can lie far higher. Over 8 eV ε₁ often grazes zero, so the plasmon can be many eV wide, and another zero could have counted. Its energy hasn't been tested against measurement."], "structure": {"cell": {"a": 9.709, "b": 5.586, "c": 7.784, "beta": 106.01}, "sites": [["Y", "8f", 0.153, 0.1328, 0.1532], ["Pt", "8f", 0.1295, 0.378, 0.4903], ["Ge", "4e", 0, 0.6892, 0.25]], "relaxed_in": "r²SCAN", "starting_structure": "a calculated one from the Alexandria database"}, "values": {"unscreened_plasma_energy_of_free_electrons_eV": 2.74, "least_unscreened_plasma_energy_over_polarisations_eV": 2.12, "polarisation_of_plasmon_and_onset": "in the direction in which the crystal conducts best", "lowest_plasmon_eV": 13.24, "interband_onset_eV": null, "reflectance_percent": {"450 nm": 41, "550 nm": 52, "633 nm": 52, "650 nm": 53}, "permittivity_at_633_nm": {"ε1": 1.4, "ε2": 16}, "dip_in_reflectance": {"wavelength_nm": 410, "reflectance_percent": 37}, "interband_ε2": {"0.5 eV": 60, "0.75 eV": 50, "1 eV": 37, "1.25 eV": 27, "1.5 eV": 19, "2 eV": 16, "3 eV": 9.8, "5 eV": 8.7}, "colour_CIELAB": {"L*": 76, "a*": -2, "b*": 10, "C*": 10}, "sunlight_absorbed_by_an_opaque_piece_percent": 45, "daylight_through_a_10_nm_film_percent": 28, "width_of_hyperbolic_range_eV": 0.0, "absorption_of_a_small_sphere_in_water_um2_per_um3": {"400 to 700 nm": 19, "700 to 1350 nm": 5.6}, "mean_interband_ε2_from_800_to_2500_nm": 37}, "ground_state": {"method": "r²SCAN", "program": "dft", "energy_above_hull_meV_per_atom": 98, "magnetic_order": "none"}, "notes_on_the_results": {"notes": ["The free electrons' plasma energy is 2.74 eV (3.4 at 5° from c, 2.5 along b and 2.1 nearly perpendicular to the bc plane). The plasmon is given for light polarised in the direction in which the crystal conducts best. That polarisation's ε₁ first rises through zero at 2.65 eV, but with an ε₂ of 8.1 that is too damped to count as a plasmon. The lowest zero that is sharp, or has little loss, is the plasmon at 13.24 eV.", "Up to 8 eV, the mean ε₂ of the transitions between bands has a local peak of 13 at 4.3 eV. For light polarised in the direction in which the crystal conducts best, the ε₂ of the transitions between bands is already over 1 at 0.3 eV, the lowest energy that is looked at, so no onset is given. A clear window, in which it stays under 1 just above the plasmon, is looked for only where the plasmon lies under 5 eV.", "At 633 nm, by axis, ε is −5.8 + 13i at 6° from c, −1.2 + 18i along b and 11 + 17i nearly perpendicular to the bc plane. Depending on the polarisation, the reflectance runs from 45 to 57%, a contrast of 12 points.", "The absorption of a small sphere of it in water has no strong, clear peak between 0.5 and 5 eV, but rises to 57 μm² per μm³ by 5 eV. The sphere's plasmon needs ε₁ near −3.5 and a small ε₂.", "From 0.35 eV to 2.90 eV, ε₁ is negative for one polarisation and positive for another, and that is the widest of several such stretches. But to count as hyperbolic it has to be larger in size than ε₂ in both, and no such range is 0.05 eV wide. Within that stretch it comes nearest at 1.81 eV, where ε is −7.7 + 14i at 6° from c and 8.7 + 16i nearly perpendicular to the bc plane."]}, "run_times": {"this_property": ["r²SCAN single point with independent-particle optics (10 atoms, 300 k-points, 150-point k-mesh for the optics, 173 bands, k·p interpolation between the k-points): 41 s on 16 vCPUs (Intel Xeon)."]}}